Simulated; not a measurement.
{"formula": "TaBS", "space_group": "P-3m1", "property": "one free layer's structure and bands, and the energy to peel it off the crystal", "method": {"name": "r²SCAN+rVV10", "program": "dft", "known_error": "In our tests its exfoliation energies lay within the wide scatter of measurements for three crystals and 35% under the one measurement for a fourth, and of gapless layers only graphene has been compared, whose work function it put 0.3 eV too low."}, "notes": ["The layer's values leave out spin–orbit coupling.", "The shortest contact between the crystal's layers is S–S.", "The layer was relaxed with about 14 Å of vacuum between its images, keeping its symmetry, and wasn't tested for distortions or unstable vibrations. Its cell is converged to about 0.3% by its stress, with any steps made between relaxations in fixed cells.", "The space group and the ground state are the bulk crystal's, as are the sizes of the errors in the later notes, though their warnings about the method hold for the layer too."], "caution": "Some of these results are doubtful; see the notes after them.", "structure": {"free_layer": {"layer_group_in_its_standard_setting": "p-3m1", "cell": {"a": 3.198, "b": 3.198, "gamma": 120.0}, "columns": ["element", "x", "y", "height_Å"], "atoms": [["Ta", 0.0, 0.0, -1.569], ["Ta", 0.0, 0.0, 1.569], ["B", 0.3333, 0.6667, -0.011], ["B", 0.6667, 0.3333, 0.011], ["S", 0.6667, 0.3333, -3.196], ["S", 0.3333, 0.6667, 3.196]], "relaxed_in": "r²SCAN+rVV10"}, "bulk_crystal": {"cell": {"a": 3.198, "c": 9.5}, "sites": [["Ta", "2c", 0, 0, 0.1651], ["B", "2d", "1/3", "2/3", 0.0012], ["S", "2d", "1/3", "2/3", 0.6639]], "relaxed_in": "r²SCAN+rVV10", "starting_structure": "a calculated one from the Alexandria database"}}, "values": {"exfoliation_energy_meV_per_Å2": 23.9, "exfoliation_energy_meV_per_atom": 35, "exfoliation_energy_from_a_better_stacking_meV_per_Å2": 25.1, "layer_band_gap_eV": 0.0, "layer_states_at_fermi_level_per_eV_per_atom": 0.15, "layer_work_function_eV": 5.52, "layer_magnetic_order": "none", "layer_thickness_between_outermost_nuclei_Å": 6.39, "layer_strain_when_freed_percent": 0.0, "layer_spacing_in_the_crystal_Å": 9.5, "shortest_contact_between_layers_Å": 3.62}, "ground_state": {"method": "r²SCAN+rVV10", "program": "dft", "energy_above_hull_meV_per_atom": 17, "magnetic_order": "none"}, "notes_on_the_results": {"notes": ["By an estimate from runs of rigid layers, the crystal would gain 1.2 meV/Å² by sliding its layers to another stacking.", "The remaining notes are on the crystal's structure and ground state.", "The crystal's relaxation began in space group C2/m with 6 atoms in the primitive cell, and ended within 0.03 Å of the higher symmetry of space group P-3m1.", "The crystal lies 17 meV per atom above another structure of this formula, one from our own calculations in space group R3m."]}, "run_times": {"this_property": ["r²SCAN+rVV10 single point, 4 runs (6 atoms, 2,023 k-points): 10 to 16 s each on 16 vCPUs (AMD EPYC), summing to 54 s.", "r²SCAN+rVV10 single point, 4 runs (6 atoms, 289 k-points, cell with vacuum): from 7 s to 15 s (spin-polarised) on 4 vCPUs (AMD EPYC), summing to 43 s.", "r²SCAN+rVV10 relaxation in a fixed cell, 2 runs (6 atoms, 289 k-points, cell with vacuum): 6 s (3 steps) and 8 s (4 steps) on 16 vCPUs (AMD EPYC).", "r²SCAN+rVV10 single point with band energies (6 atoms, 289 k-points, bands at 192 k-points, cell with vacuum): 6 s on 16 vCPUs (AMD EPYC).", "Together these used 23 vCPU-minutes."]}}